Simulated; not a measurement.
{"formula": "Sc4Pd2Ga", "space_group": "R-3m", "property": "relaxed structure and formation energy", "method": {"name": "r²SCAN", "program": "dft", "known_error": "On alloys and other crystals with few anions or none in our tests, it missed measured formation enthalpies by 0.05 eV per atom and volumes by 1.5% on average. Its competing phases and elements may have used any of our builds. Put on one zero, their energies agreed within 0.13 meV per atom in nine of ten, but about one magnetic run in fifty ended in another state."}, "notes": ["A learned potential took the relaxation's first steps, and DFT finished it. No distortion of lower symmetry was looked for, except any that an order of spins or orbitals brings, so the crystal may be unstable against one.", "The hull is built from a list of measured and predicted phases of these elements, in the same method. Most of those were relaxed by a learned potential and then loosely by DFT, which in a few left the potential's cell as it was.", "In our tests the cohesive energies of 22 transition metals missed by 0.4 eV per atom on average, and a compound carries its elements' errors in proportion.", "The states at the Fermi level are averaged over about 0.1 eV.", "A label such as Sc1 counts that element's sites, in the structure's order.", "The formation energy is relative to hcp Sc (ferromagnetic in r²SCAN, unlike the real metal; the moments lower that metal by about 40 meV per Sc atom), fcc Pd (ferromagnetic in r²SCAN, unlike the real metal; the moments lower that metal by about 10 meV per Pd atom) and α-Ga.", "Our list of phases has no other structure of this formula, so none was compared."], "values": {"formation_energy_eV_per_atom": -0.659, "energy_above_hull_meV_per_atom": 102, "cohesive_energy_eV_per_atom": 4.54, "band_gap_eV": 0.0, "states_at_fermi_level_per_eV_per_atom": 0.86, "unenhanced_sommerfeld_coefficient_mJ_per_K2_per_mol_of_atoms": 2.03, "density_g_per_cm3": 5.51, "volume_Å3_per_atom": 19.9, "magnetic_order": "none", "dimensions_of_bonding": 3, "is_polar": false, "nearest_neighbours_Å": {"Sc–Pd": 2.76, "Sc–Ga": 2.89}, "neighbours": {"Sc1": "4 Pd (1 at 2.81 and 3 at 2.91 Å), 1 Ga at 2.89 Å and 6 Sc (3 at 3.17 and 3 at 3.22 Å)", "Sc2": "4 Pd (3 at 2.76 and 1 at 2.86 Å), 3 Ga at 2.90 Å and 6 Sc (3 at 3.22 and 3 at 3.46 Å)", "Pd": "8 Sc at 2.76 to 2.91 Å and 3 Ga at 3.21 Å", "Ga": "8 Sc (2 at 2.89 and 6 at 2.90 Å) and 6 Pd at 3.21 Å"}, "lowest_mixture_of_other_formulas": [{"formula": "ScPd", "space_group": "Pm-3m", "share_of_atoms": 0.429, "formation_energy_eV_per_atom": -0.908, "structure_is_from": "the Materials Project"}, {"formula": "Sc3Ga2", "space_group": "I4/mcm", "share_of_atoms": 0.357, "formation_energy_eV_per_atom": -0.643, "structure_is_from": "the Materials Project"}, {"formula": "Sc2Pd", "space_group": "Fd-3m", "share_of_atoms": 0.214, "formation_energy_eV_per_atom": -0.662, "structure_is_from": "the Materials Project"}], "energy_above_that_mixture_meV_per_atom": 102}, "structure": {"cell": {"a": 4.641, "c": 22.398}, "sites": [["Sc", "6c", 0, 0, 0.129], ["Sc", "6c", 0, 0, 0.3823], ["Pd", "6c", 0, 0, 0.2546], ["Ga", "3a", 0, 0, 0]], "relaxed_in": "r²SCAN", "before_relaxation": {"source": "a calculated one from the Alexandria database", "space_group": "R-3m", "cell": {"a": 4.662, "c": 22.543}, "sites": [["Sc", "6c", 0, 0, 0.1289], ["Sc", "6c", 0, 0, 0.3821], ["Pd", "6c", 0, 0, 0.2536], ["Ga", "3a", 0, 0, 0]]}}, "notes_on_the_results": {"notes": ["No lower state came from starting with parallel or opposed spins. The first, coarse run had moments, which died in the relaxation."]}, "run_times": {"relaxation_and_ground_state": ["The learned potential PET-MAD, first guess at the structure, which DFT may not use (7 atoms): 14 s on 4 vCPUs (AMD EPYC).", "r²SCAN single point, 11 runs: from 5 s (7 atoms, 256 k-points, light settings) to 22 s (14 atoms, 128 k-points, spin-polarised, light settings) on 4 vCPUs, summing to 2.4 min.", "r²SCAN relaxation, 2 runs (7 atoms, 256 k-points, spin-polarised, 5 steps): 8 to 9 s each on 16 vCPUs (AMD EPYC).", "r²SCAN single point with band energies (7 atoms, 392 k-points, bands at 154 k-points): 12 s on 4 vCPUs (AMD EPYC).", "Together these used 16 vCPU-minutes."]}}